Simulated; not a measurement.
{"formula": "SrIn2TiF8", "space_group": "P2/m", "property": "orbital make-up of the electronic states", "method": {"name": "r²SCAN+U+rVV10 (U = 1.4 eV on Ti), with Löwdin's projections of the states", "program": "our DFT code", "known_error": "In our tests on eleven compounds of Cr to Ni, VASP's U, which acts on other orbitals than our DFT code's, gave the d states 1 to 9 points more of the valence edge, in one made the lowest empty state another band's, and moved the d states' centre up by up to 0.4 eV and the anion's p down by up to 0.6 in the five where those were compared, while another choice of orbitals often changes a share by 10 to 60% of itself."}, "notes": ["Our DFT code projects the states on free atoms' orbitals, made orthogonal by Löwdin's method, and our own script averages over energy, so counts and shares are approximate.", "A shell's centre is the mean energy of the middle 80% of its filled states, over all its element's atoms, and its marks are the means around their 10% and 90% points. Its count includes its share of the bonds, so a formally empty shell has one too.", "What a shell has below the lowest energy that is counted, as in the 2s bands of N, O and F, is left out, so its count can be short.", "Energies are from the valence-band top, and states are counted down to −12 eV, or −17 for In 5s. A shell may have gaps between its marks, so its centre is a mean and needn't be a level. Weight in a distant band can pull a mark far out, and the centre too.", "The U lowers the filled states of the shell that it acts on and raises the empty ones, so these figures depend on its size.", "The shares of the highest filled and the lowest empty state are means over any states that are degenerate with them. Those within 0.3 eV can differ, since a flatter band nearby can outweigh that state.", "The rest of the states lies in shells that aren't named, such as most elements' outer s, or in no orbital, as between the atoms. Most metals' empty p shells aren't projected on, so their neighbours' counts and shares take in part of that weight.", "The empty d shell of Sr is projected on for the shares, and not for the counts.", "The d shell of Sr is wide enough to take in part of the neighbours' states, so its weight in the filled states can be too high.", "These states are calculated without spin–orbit coupling, which would split In 5p.", "The remaining notes are on the crystal's structure and ground state.", "In our tests on five chlorides and bromides, the gap in r²SCAN with a U was up to 1.5 eV too narrow. We have tested no fluoride, whose gap may be several eV too narrow."], "caution": "The crystal's structure or ground state is in some doubt; see the notes after the results.", "structure": {"cell": {"a": 4.404, "b": 7.228, "c": 6.356, "beta": 94.03}, "sites": [["Sr", "1a", 0, 0, 0], ["In", "2l", 0.5, 0.2577, 0.5], ["Ti", "1b", 0, 0.5, 0], ["F", "2m", 0.4625, 0, 0.2362], ["F", "2n", 0.358, 0.5, 0.1664], ["F", "4o", 0.119, 0.3024, 0.8245]], "relaxed_in": "r²SCAN+U+rVV10 (U = 1.4 eV on Ti)", "starting_structure": "a calculated one from the Alexandria database"}, "values": {"filled_shells": {"In 5s": {"electrons_per_atom": 1.8, "centre_eV": -2.04, "lower_mark_eV": -6.1, "upper_mark_eV": -0.4}, "In 5p": {"electrons_per_atom": 0.5, "centre_eV": -4.5, "lower_mark_eV": -6.7, "upper_mark_eV": -1.2}, "Ti 3d": {"electrons_per_atom": 1.7, "centre_eV": -6.48, "lower_mark_eV": -7.0, "upper_mark_eV": -4.4}, "F 2p": {"electrons_per_atom": 5.6, "centre_eV": -5.08, "lower_mark_eV": -6.7, "upper_mark_eV": -4.0}}, "shares_within_0.3_eV_of_the_valence_band_top_percent": {"In 5s": 75, "F 2p": 19, "Ti 3d": 2, "In 5p": 2, "Sr 4d": 1, "the rest": 1}, "shares_within_0.3_eV_of_the_conduction_band_bottom_percent": {"Ti 3d": 82, "F 2p": 11, "In 5p": 4, "the rest": 2}, "shares_of_the_highest_filled_state_percent": {"In 5s": 80, "F 2p": 19, "the rest": 1}, "shares_of_the_lowest_empty_state_percent": {"Ti 3d": 54, "In 5p": 34, "F 2p": 6, "Sr 4d": 3, "the rest": 3}}, "ground_state": {"method": "r²SCAN+U+rVV10", "program": "our DFT code", "energy_above_hull_meV_per_atom": 143, "magnetic_order": "none"}, "notes_on_the_results": {"notes": ["The remaining notes are on the crystal's structure and ground state.", "The crystal's strongest bonds, judged by their lengths, formed layers before its relaxation, and now form a three-dimensional network."]}, "run_times": {"this_property": ["Our DFT code, r²SCAN+U+rVV10 single point with density of states, 2 runs (12 atoms, 96 k-points, 936-point k-mesh for the density of states): 29 to 63 s each on 16 vCPUs.", "Of these, the runs added for the analysis of the shells (methods run: r²SCAN+U+rVV10) used 7.7 vCPU-minutes.", "Of these, the runs added for the analysis of the band edges (methods run: r²SCAN+U+rVV10) used 17 vCPU-minutes.", "A calculation may also rest on runs that weren't added for it."]}}